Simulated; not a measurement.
{"material": "amorphous SiO₂/largely crystalline HfO₂ with an oxide layer of 75% Yb and 25% Sr", "family": "dipole layers between amorphous silica and largely crystalline hafnia", "design": {"dopant": "Yb", "codopant": "Sr", "share": 25}, "added_cations_1e14_per_cm2": {"Sr": 1.81, "Yb": 5.44}, "method": "Learned potentials made this structure. NEP89 quenched the two films, and PET-MAD relaxed them, and then, with every mass set to 25 u, melted the middle of the stack at 5000 K, held it at 3200 K for 4.5 ps, cooled it to 1400 K in 9 ps and then to 100 K, and relaxed it. r²SCAN in VASP at 420 eV (PAW, Γ point, dipole correction) then relaxed it for up to 12 steps, towards 0.12 eV/Å. Atoms tagged 0 stayed where the potentials put them, and those tagged 2 moved as one body. A threshold shift is the vacuum step of a blank, which is the same stack with a layer of HfO₂, less this stack's. The learned potential is poor for open 4f shells, so it melted Lu in place of Yb, and only the DFT relaxation tells the two apart. There Yb is trivalent, with its 4f electrons held in the core, so their levels are left out of the gap. Our DFT code has no PAW file of Eu, Gd or Yb with 4f in the core, so VASP calculated these cells. The undoped ones are our DFT code's.", "check_against_measurements": "This method missed its check: for six elements, differences between mean shifts were 0.32 V off, where 0.25 was allowed and predicting no change gives 0.44. That supports a large change's direction, and not its size. The other quantities are unchecked. Measured with Sr alone, in other stacks: the most negative of five caps of unknown dose (Kirsch et al., Applied Physics Letters, 2008), whose shifts were 0.25 to 0.6 V in size (Sivasubramani et al., VLSI Symposium 2007). No measured shift was compared for Yb.", "limits": "There is no silicon channel, gate metal or fixed charge, and the layer was put at the interface by hand. The potentials have no explicit long-range electrostatics. PET-MAD's energies favour large dipoles more than r²SCAN's do, so it probably exaggerates differences between layers. The slab's free faces can set its gap. The melt's height is fixed by an assumed volume for each oxide, which the added thickness mostly repeats.", "note": "This is one small glass. Its step scatters from glass to glass by 0.6 to 1.2 V, depending on the layer, so only the mean of many is a prediction. A state's shares are of its weight inside VASP's PAW spheres, and another division would give other shares.", "zero_of_the_shifts": "The blank only adds HfO₂ to HfO₂, which should shift nothing, yet its vacuum step lies 0.26 ± 0.05 V from that of the stack with no layer, for an unknown cause. So the zero of these shifts is unsure by about that much, and those from the blank were mostly more negative than the measured ones.", "threshold_shift_of_all_cells_V": {"mean": -0.468, "standard_error": 0.078, "cells": 127, "mean_from_the_stack_with_no_layer": -0.205}, "r2SCAN": {"vacuum_step_hafnia_less_silica_eV": -1.139, "slab_gap_eV": 3.824, "highest_filled_state_shares": {"O": 0.92, "Si": 0.0, "Hf": 0.04, "Yb": 0.04, "Sr": 0.01}, "lowest_empty_state_shares": {"O": 0.14, "Si": 0.0, "Hf": 0.85, "Yb": 0.0, "Sr": 0.0}, "threshold_shift_V": -0.25, "largest_force_left_eV_per_angstrom": 0.109, "dopants": {"Sr": {"effective_coordination_number": 5.21, "oxygen_bond_angstrom": 2.61, "share_of_its_oxygens_on_Si": 0.46, "share_of_its_oxygens_on_Hf": 0.69}, "Yb": {"effective_coordination_number": 5.15, "oxygen_bond_angstrom": 2.207, "share_of_its_oxygens_on_Si": 0.57, "share_of_its_oxygens_on_Hf": 0.43}}, "Si_O_Si_bridges": 41, "oxygens_on_one_Si": 14, "O_O_bonds": 0}, "structure_from_the_learned_potentials": {"cell_angstrom": [10.5, 10.5, 29.0], "elements": "O O O Si O O Si Si O O O O O O Si O O Si Si O O O Si O O Si Si Si Si O O O Si Si O O O O O O O O O Si O Si O O O O O O Si Si Si O Si O Si O Si O O Si O Si Si O O O O O O O Hf O O O Hf O O O Hf O O O O Hf Hf Hf O Hf Hf Hf O Hf Hf O Hf O Hf Hf O O O Hf Hf O O O O O Hf O O O Hf O O O Hf Hf O Hf O Hf Hf O O O O O O O O O Hf O O O O O O O O Yb O O O O Yb Yb O Yb O O O O Sr Yb O Yb Sr", "tags": "0010101110110011100001100000111101010111100011001100110001111111000011002121222112111212221121211121112122122111121222122221211111122211222212121111111111111111111", "positions_angstrom": [[1.993, 1.491, 8.808], [4.124, 2.274, 7.411], [10.358, 9.794, 12.167], [9.264, 4.665, 5.886], [8.905, 9.033, 10.112], [5.684, 2.677, 5.379], [4.782, 9.42, 9.377], [4.483, 3.39, 10.88], [7.731, 0.799, 10.133], [8.797, 4.752, 7.441], [6.071, 8.475, 9.714], [4.836, 7.462, 11.853], [2.145, 7.383, 7.871], [10.11, 0.345, 8.563], [6.746, 5.11, 10.81], [10.184, 7.143, 11.793], [3.397, 3.568, 9.678], [0.971, 0.713, 7.8], [4.201, 2.12, 5.805], [4.209, 0.537, 5.443], [8.827, 8.846, 5.896], [0.704, 1.07, 15.007], [8.653, 10.341, 9.172], [0.707, 1.694, 6.517], [6.186, 9.282, 5.876], [2.077, 8.446, 6.638], [9.853, 7.606, 6.206], [4.667, 9.713, 6.264], [0.0, 10.215, 15.731], [2.887, 8.756, 12.538], [7.824, 4.25, 11.66], [6.87, 4.825, 9.198], [0.854, 7.152, 8.835], [9.208, 3.52, 11.225], [7.365, 2.613, 7.51], [5.209, 4.82, 11.219], [4.688, 10.034, 7.852], [3.507, 8.535, 9.929], [0.639, 5.773, 9.619], [0.86, 8.367, 9.949], [0.707, 8.95, 15.013], [10.065, 7.369, 7.832], [2.804, 2.816, 5.232], [7.881, 3.848, 8.428], [5.024, 0.159, 10.393], [6.254, 1.18, 10.742], [1.689, 9.894, 7.243], [1.978, 3.761, 7.509], [9.738, 6.372, 17.843], [4.932, 7.415, 15.098], [3.549, 8.567, 5.963], [7.71, 10.076, 7.899], [3.287, 7.741, 11.363], [0.682, 5.953, 11.238], [2.926, 2.761, 8.378], [8.186, 3.61, 5.213], [1.425, 3.113, 6.124], [7.191, 6.625, 11.126], [5.942, 7.097, 16.328], [9.464, 2.297, 12.242], [6.322, 7.962, 11.257], [0.027, 4.534, 11.778], [6.394, 1.347, 12.333], [10.173, 8.645, 11.065], [9.304, 6.249, 5.47], [7.235, 2.443, 5.888], [7.643, 9.903, 6.289], [7.726, 0.898, 5.597], [8.994, 3.326, 9.607], [3.865, 2.684, 12.157], [0.268, 4.088, 5.553], [0.856, 7.983, 5.654], [8.308, 4.895, 23.734], [1.675, 0.864, 19.719], [1.764, 3.142, 23.358], [2.134, 5.986, 17.721], [8.306, 1.395, 23.73], [0.293, 10.143, 21.973], [9.679, 8.392, 22.259], [6.912, 1.816, 19.672], [3.439, 0.147, 14.389], [0.291, 3.144, 21.971], [3.282, 10.018, 19.531], [8.39, 2.213, 14.772], [1.566, 4.631, 19.781], [3.016, 10.15, 21.775], [3.544, 0.536, 17.705], [1.765, 10.143, 23.36], [1.765, 6.641, 23.354], [7.016, 6.642, 23.362], [5.698, 3.642, 14.621], [2.26, 1.486, 16.447], [4.431, 8.395, 22.257], [8.512, 3.075, 19.583], [3.059, 8.395, 23.726], [7.432, 10.125, 19.756], [8.725, 6.632, 19.536], [7.123, 8.095, 19.739], [7.012, 3.142, 23.359], [6.236, 0.094, 14.626], [5.311, 1.757, 18.388], [7.267, 3.742, 15.681], [0.616, 1.394, 23.786], [9.487, 4.842, 20.189], [3.059, 4.892, 23.725], [9.679, 1.393, 22.259], [2.439, 6.434, 19.585], [5.868, 8.396, 23.787], [5.541, 3.142, 21.969], [8.664, 4.861, 14.713], [9.664, 8.492, 20.14], [9.555, 1.371, 20.105], [2.519, 2.828, 19.602], [3.018, 6.644, 21.771], [5.876, 10.236, 18.489], [5.543, 6.644, 21.972], [4.426, 1.392, 22.259], [0.618, 4.896, 23.784], [7.108, 5.425, 19.311], [8.267, 10.143, 21.775], [7.014, 10.143, 23.359], [9.677, 4.893, 22.259], [8.309, 8.393, 23.732], [0.429, 4.651, 17.607], [0.618, 8.39, 23.785], [5.625, 6.731, 19.489], [0.114, 10.12, 19.221], [1.449, 2.762, 17.804], [4.99, 7.094, 17.682], [4.17, 5.418, 20.02], [8.668, 10.174, 18.284], [8.266, 6.643, 21.776], [0.293, 6.642, 21.965], [5.867, 4.893, 23.783], [4.159, 1.362, 20.177], [6.525, 2.084, 16.885], [4.43, 4.893, 22.255], [5.865, 1.392, 23.785], [3.012, 3.138, 21.772], [3.058, 1.394, 23.734], [4.002, 3.27, 18.352], [8.263, 3.146, 21.775], [4.264, 8.284, 20.139], [5.545, 10.144, 21.966], [9.129, 3.522, 17.781], [4.745, 1.918, 13.917], [3.255, 2.699, 15.41], [6.494, 5.565, 16.339], [2.263, 6.436, 11.47], [1.745, 8.698, 19.326], [8.08, 0.6, 13.363], [7.166, 10.352, 16.511], [0.696, 4.481, 15.713], [1.608, 10.063, 13.461], [8.948, 10.096, 15.344], [0.576, 10.425, 17.245], [5.731, 2.58, 10.147], [6.784, 8.994, 12.401], [9.258, 7.071, 15.474], [4.921, 9.055, 13.776], [7.153, 8.164, 16.381], [10.027, 3.411, 14.205], [3.817, 4.91, 16.123]]}, "structure_after_r2SCAN": {"cell_angstrom": [10.5, 10.5, 29.0], "elements": "O O O Si O O Si Si O O O O O O Si O O Si Si O O O Si O O Si Si Si Si O O O Si Si O O O O O O O O O Si O Si O O O O O O Si Si Si O Si O Si O Si O O Si O Si Si O O O O O O O Hf O O O Hf O O O Hf O O O O Hf Hf Hf O Hf Hf Hf O Hf Hf O Hf O Hf Hf O O O Hf Hf O O O O O Hf O O O Hf O O O Hf Hf O Hf O Hf Hf O O O O O O O O O Hf O O O O O O O O Yb O O O O Yb Yb O Yb O O O O Sr Yb O Yb Sr", "tags": "0010101110110011100001100000111101010111100011001100110001111111000011002121222112111212221121211121112122122111121222122221211111122211222212121111111111111111111", "positions_angstrom": [[1.993, 1.491, 8.808], [4.124, 2.274, 7.411], [10.351, 9.873, 12.061], [9.264, 4.665, 5.886], [8.902, 8.977, 10.066], [5.684, 2.677, 5.379], [4.821, 9.37, 9.345], [4.506, 3.297, 10.832], [7.798, 0.788, 10.116], [8.797, 4.752, 7.441], [6.084, 8.376, 9.641], [4.857, 7.414, 11.796], [2.145, 7.383, 7.871], [10.11, 0.345, 8.563], [6.773, 5.036, 10.846], [10.193, 7.169, 11.799], [3.398, 3.574, 9.674], [0.971, 0.713, 7.8], [4.201, 2.12, 5.805], [4.209, 0.537, 5.443], [8.827, 8.846, 5.896], [0.823, 1.286, 14.671], [8.676, 10.31, 9.152], [0.707, 1.694, 6.517], [6.186, 9.282, 5.876], [2.077, 8.446, 6.638], [9.853, 7.606, 6.206], [4.667, 9.713, 6.264], [0.195, 10.37, 15.379], [3.008, 8.909, 12.424], [7.896, 4.166, 11.622], [6.874, 4.802, 9.222], [0.854, 7.152, 8.835], [9.298, 3.506, 11.138], [7.365, 2.613, 7.51], [5.249, 4.692, 11.263], [4.688, 10.034, 7.852], [3.525, 8.512, 9.874], [0.69, 5.786, 9.645], [0.871, 8.373, 9.941], [0.955, 9.178, 14.609], [10.065, 7.369, 7.832], [2.804, 2.816, 5.232], [7.881, 3.848, 8.428], [5.103, 0.084, 10.382], [6.3, 1.158, 10.669], [1.689, 9.894, 7.243], [1.978, 3.761, 7.509], [9.975, 6.526, 17.49], [5.102, 7.477, 14.857], [3.549, 8.567, 5.963], [7.71, 10.076, 7.899], [3.329, 7.768, 11.334], [0.719, 5.985, 11.262], [2.926, 2.761, 8.378], [8.186, 3.61, 5.213], [1.425, 3.113, 6.124], [7.208, 6.554, 11.162], [6.167, 7.206, 16.061], [9.658, 2.244, 12.06], [6.344, 7.902, 11.2], [0.083, 4.544, 11.756], [6.521, 1.413, 12.228], [10.173, 8.656, 11.037], [9.304, 6.249, 5.47], [7.235, 2.443, 5.888], [7.643, 9.903, 6.289], [7.726, 0.898, 5.597], [9.05, 3.326, 9.536], [3.898, 2.48, 12.056], [0.268, 4.088, 5.553], [0.856, 7.983, 5.654], [8.5, 5.094, 23.343], [1.88, 1.029, 19.333], [1.956, 3.341, 22.967], [2.356, 6.198, 17.325], [8.498, 1.595, 23.339], [0.485, 10.342, 21.582], [9.871, 8.591, 21.869], [7.136, 2.019, 19.276], [3.47, 0.323, 14.371], [0.483, 3.343, 21.58], [3.48, 10.197, 19.181], [8.539, 2.281, 14.502], [1.8, 4.829, 19.345], [3.208, 10.349, 21.384], [3.775, 0.714, 17.388], [1.957, 10.342, 22.97], [1.957, 6.841, 22.963], [7.208, 6.842, 22.971], [5.918, 3.825, 14.232], [2.534, 1.526, 16.039], [4.623, 8.594, 21.866], [8.721, 3.285, 19.214], [3.251, 8.594, 23.336], [7.651, 10.312, 19.402], [8.959, 6.818, 19.157], [7.354, 8.281, 19.369], [7.204, 3.341, 22.968], [6.308, 0.168, 14.436], [5.511, 1.937, 18.048], [7.451, 3.877, 15.341], [0.808, 1.593, 23.396], [9.712, 5.042, 19.817], [3.251, 5.091, 23.334], [9.871, 1.592, 21.868], [2.701, 6.63, 19.172], [6.06, 8.596, 23.396], [5.733, 3.341, 21.578], [8.907, 4.918, 14.44], [9.882, 8.673, 19.768], [9.755, 1.568, 19.737], [2.732, 3.006, 19.192], [3.21, 6.844, 21.38], [6.116, 10.423, 18.141], [5.735, 6.844, 21.581], [4.618, 1.591, 21.868], [0.81, 5.095, 23.393], [7.346, 5.594, 18.974], [8.459, 10.342, 21.385], [7.206, 10.342, 22.968], [9.869, 5.092, 21.868], [8.501, 8.592, 23.341], [0.704, 4.806, 17.263], [0.81, 8.589, 23.394], [5.879, 6.894, 19.207], [0.332, 10.299, 18.856], [1.703, 2.915, 17.416], [5.219, 7.211, 17.41], [4.399, 5.597, 19.687], [8.892, 10.352, 17.938], [8.458, 6.842, 21.385], [0.485, 6.842, 21.574], [6.059, 5.092, 23.393], [4.362, 1.541, 19.811], [6.654, 2.24, 16.491], [4.622, 5.092, 21.864], [6.057, 1.592, 23.394], [3.204, 3.338, 21.381], [3.25, 1.594, 23.344], [4.251, 3.471, 18.033], [8.455, 3.346, 21.384], [4.48, 8.47, 19.772], [5.737, 10.343, 21.575], [9.382, 3.703, 17.431], [5.007, 1.993, 13.84], [3.508, 2.867, 15.171], [6.743, 5.691, 16.026], [2.279, 6.492, 11.545], [1.968, 8.873, 18.95], [8.318, 0.684, 13.096], [7.381, 10.49, 16.224], [0.973, 4.668, 15.363], [1.784, 10.411, 13.09], [9.141, 10.187, 15.02], [0.791, 10.571, 16.881], [5.722, 2.512, 10.019], [6.809, 8.995, 12.278], [9.454, 7.16, 15.111], [5.005, 9.164, 13.659], [7.355, 8.298, 16.073], [10.269, 3.449, 14.014], [3.967, 5.134, 15.699]]}, "run_times": ["melt and quench of 2 cells with the learned potential PET-MAD, 64 runs (163 atoms): 2,283 to 5,986 s each on 4 vCPUs (AMD EPYC, Intel Xeon).", "r²SCAN relaxation in VASP, 127 runs (163 atoms): 1,312 to 5,011 s each on 16 vCPUs (AMD EPYC, Intel Xeon).", "HSE06 single point in VASP, 4 runs (163 atoms): 970 to 1,998 s each on 16 vCPUs (AMD EPYC)."]}